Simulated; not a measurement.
{"formula": "Li3Ag5F8", "space_group": "R-3m", "property": "relaxed structure and formation energy", "method": {"name": "r²SCAN", "program": "dft", "known_error": "On oxides and halides in our tests, it missed measured formation enthalpies by 0.07 eV per atom and volumes by 1% on average. Its competing phases and elements may have used any of our builds. Put on one zero, their energies agreed within 0.13 meV per atom in nine of ten, but about one magnetic run in fifty ended in another state."}, "notes": ["A learned potential took the relaxation's first steps, and DFT finished it. No distortion of lower symmetry was looked for, except any that an order of spins or orbitals brings, so the crystal may be unstable against one.", "The hull is built from a list of measured and predicted phases of these elements, in the same method. Most of those were relaxed by a learned potential and then loosely by DFT, which in a few left the potential's cell as it was.", "In our tests the cohesive energies of 22 transition metals missed by 0.4 eV per atom on average, and a compound carries its elements' errors in proportion.", "A label such as Ag1 counts that element's sites, in the structure's order.", "The formation energy is relative to bcc Li, fcc Ag and F₂ molecules.", "Our list of phases has no other structure of this formula, so none was compared.", "r²SCAN puts Cu's and Ag's filled d levels too high, so such a compound's gap is typically 1 to 2 eV too narrow, and can close."], "caution": "Some of these results are doubtful; see the notes after them.", "values": {"formation_energy_eV_per_atom": -1.842, "energy_above_hull_meV_per_atom": 71, "cohesive_energy_eV_per_atom": 3.47, "band_gap_eV": 0.12, "gap_is_direct": true, "least_direct_gap_eV": 0.12, "density_g_per_cm3": 6.02, "volume_Å3_per_atom": 12.27, "magnetic_order": "none", "dimensions_of_bonding": 3, "is_polar": false, "nearest_neighbours_Å": {"Li–F": 2.04, "Ag–F": 2.33}, "neighbours": {"Li": "6 F (4 at 2.04 and 2 at 2.22 Å) [LiF₆ octahedron, angles 84 to 96°]", "Ag1": "6 F at 2.36 Å and 6 Ag at 3.16 Å", "Ag2": "6 F at 2.33 Å [AgF₆ octahedron, angles 80 to 100°]", "Ag3": "6 F (2 at 2.40 and 4 at 2.61 Å) and 6 Ag at 3.16 Å [AgF₆ octahedron, angles 78 to 102°]", "F1": "3 Li at 2.22 Å and 3 Ag at 2.40 Å", "F2": "2 Li at 2.04 Å (102° apart) and 4 Ag (1 at 2.33, 1 at 2.36 and 2 at 2.61 Å)"}, "shortest_distances_of_other_pairs_Å": {"Li–Li": 3.16, "Li–Ag": 3.16}, "lowest_mixture_of_other_formulas": [{"formula": "AgF", "space_group": "P6_3/mmc", "share_of_atoms": 0.625, "formation_energy_eV_per_atom": -1.159, "structure_is_from": "our own calculations"}, {"formula": "LiF", "space_group": "Fm-3m", "share_of_atoms": 0.375, "formation_energy_eV_per_atom": -3.171, "structure_is_from": "the Materials Project"}], "energy_above_that_mixture_meV_per_atom": 71}, "structure": {"cell": {"a": 6.324, "c": 17.01}, "sites": [["Li", "9d", 0.5, 0, 0.5], ["Ag", "3a", 0, 0, 0], ["Ag", "3b", 0, 0, 0.5], ["Ag", "9e", 0.5, 0, 0], ["F", "6c", 0, 0, 0.2414], ["F", "18h", 0.1459, 0.8541, 0.1025]], "relaxed_in": "r²SCAN", "before_relaxation": {"source": "a calculated one from the Alexandria database", "space_group": "R-3m", "cell": {"a": 6.464, "c": 17.286}, "sites": [["Li", "9d", 0.5, 0, 0.5], ["Ag", "3a", 0, 0, 0], ["Ag", "3b", 0, 0, 0.5], ["Ag", "9e", 0.5, 0, 0], ["F", "6c", 0, 0, 0.242], ["F", "18h", 0.1462, 0.8538, 0.1026]]}}, "notes_on_the_results": {"notes": ["With a gap as narrow as this crystal's, r²SCAN can put the wrong valley lowest, as it does in Ge.", "Through its 6 F, Li shares edges with 4 Li and 8 Ag, and corners with 6 Ag. Through their 6 F, Ag1 and Ag2 each share edges with 6 Li and 6 Ag, and corners with 6 Ag (Ag–F–Ag 161°). Through its 6 F, Ag3 shares edges with 4 Li and 8 Ag, and corners with 6 Li.", "The AgF in the mixture lies 20 meV per atom below a measured form, which is in space group Fm-3m (COD 9008598).", "The relaxed crystal is itself among the listed phases, one from Alexandria.", "No lower state came from starting with parallel or opposed spins.", "The band gap is direct, at Γ."]}, "run_times": {"relaxation_and_ground_state": ["The learned potential PET-MAD, first guess at the structure, which DFT may not use (16 atoms): 10 s on 4 vCPUs (AMD EPYC).", "r²SCAN single point, 6 runs (16 atoms): from 12 s to 31 s (both of those: 4×4×4 k-mesh, spin-polarised, light settings) on 4 vCPUs (Intel Xeon), summing to 2.2 min.", "r²SCAN relaxation (16 atoms, 6×6×6 k-mesh, 4 steps): 4 s on 16 vCPUs (AMD EPYC).", "r²SCAN single point with band energies (16 atoms, 5×5×5 k-mesh, bands at 101 k-points): 14 s on 16 vCPUs (Intel Xeon).", "r²SCAN single point with band energies (16 atoms, 5×5×5 k-mesh, bands at 3 k-points): 17 s on 4 vCPUs (Intel Xeon).", "Together these used 15 vCPU-minutes."]}}